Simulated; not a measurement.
{"formula": "CaHg4F10", "space_group": "I4/m", "property": "electric field gradients and quadrupole couplings", "method": {"name": "r²SCAN", "program": "dft", "known_error": "These runs use's own PAW data, which differ from the ground state's."}, "notes": ["The gradients are for atoms at rest. Vzz is the tensor's principal value of largest size. A coupling is the size of eQVzz/h, for the isotope's tabulated quadrupole moment Q (Stone, IAEA, INDC(NDS)-0833, 2021). A site's number counts its element's sites in the structure's order.", "Spin–orbit coupling is left out, which can move the gradients at and beside Hg. In our tests it moved some heavy elements' by next to nothing, and Bi's in Bi₂Se₃ by over half.", "We haven't compared a gradient at Hg with measurement, so the known error doesn't cover it.", "The remaining notes are on the crystal's structure and ground state.", "The gap of a halide in r²SCAN is typically 25 to 35% too narrow, by our tests.", "With spin–orbit coupling a gap in r²SCAN is usually too narrow, so it needn't be nearer the real one than the gap without."], "caution": "Some of these results are doubtful; see the notes after them.", "values": {"sites": {"Ca": {"Vzz_1e21_V_per_m2": 0.0}, "Hg": {"Vzz_1e21_V_per_m2": 0.59, "asymmetry": 0.94, "Vzz_axis": "at right angles to c", "isotope": "201Hg", "quadrupole_coupling_size_MHz": 5.49, "highest_NQR_line_MHz": 3.12}, "F1": {"Vzz_1e21_V_per_m2": 0.011, "asymmetry": 0.0}, "F2": {"Vzz_1e21_V_per_m2": -2.69, "asymmetry": 0.05}}}, "structure": {"cell": {"a": 8.741, "c": 5.529}, "sites": [["Ca", "2a", 0, 0, 0], ["Hg", "8h", 0.2006, 0.3997, 0], ["F", "4d", 0, 0.5, 0.25], ["F", "16i", 0.0988, 0.197, 0.2464]], "relaxed_in": "r²SCAN", "starting_structure": "a guess, made by putting other elements into another crystal's structure, and relaxing or resizing it with learned potentials"}, "ground_state": {"method": "r²SCAN", "program": "dft", "energy_above_hull_meV_per_atom": 0, "magnetic_order": "none"}, "notes_on_the_results": {"notes": ["At Ca, Vzz is under 0.005 in size, and is counted as zero.", "Where the asymmetry is near 1, Vzz's sign and axis say little."]}, "run_times": {"this_property": ["r²SCAN single point with electric field gradients (15 atoms, 180 k-points): 28 s on 4 vCPUs (Intel Xeon)."]}}